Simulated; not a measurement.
{"formula": "Rb2EuCl5", "space_group": "Pnma", "property": "Bader charges", "method": {"name": "r²SCAN+rVV10, with Bader's analysis of the density", "program": "our DFT code", "known_error": "In our tests on over 100 crystals, our DFT code's and VASP's mean charges of an element differed by 0.01 e in the median, and by about 0.3 e at most, in perchlorates, where our DFT code's match a calculation with all the electrons."}, "notes": ["A Bader charge is not an oxidation state: in a salt it's usually smaller, and in an alloy it also counts how the atoms share the space.", "Our own script averages the atoms' charges, and gives any maximum of the density on a bond between two like atoms of a non-metal or metalloid to those atoms.", "The remaining notes are on the crystal's structure and ground state.", "r²SCAN puts Eu's filled 4f levels too high, which narrows the gap of a compound of divalent Eu or closes it, and its volume can be 5% too small. It also binds trivalent Eu too weakly, by about 0.6 eV for each Eu atom beyond its usual error, in our test against measurement.", "Beside the open 4f shell of trivalent Ce, Eu or Yb, the gap in r²SCAN+rVV10 usually opens at the 4f levels, and was 4 to 8 times too narrow in our tests on five oxides.", "r²SCAN+rVV10 can choose the wrong magnetic order, or give one to a crystal that really has none."], "caution": "The crystal's structure or ground state is in some doubt; see the notes after the results.", "structure": {"cell": {"a": 12.888, "b": 8.897, "c": 8.012}, "sites": [["Rb", "8d", 0.1688, 0.0082, 0.0659], ["Eu", "4c", 0.0035, 0.25, 0.565], ["Cl", "4c", 0.0087, 0.25, 0.9115], ["Cl", "4c", 0.1824, 0.25, 0.3883], ["Cl", "4c", 0.2993, 0.25, 0.85], ["Cl", "8d", 0.0718, 0.5411, 0.6669]], "relaxed_in": "r²SCAN+rVV10", "starting_structure": "a calculated one from the Materials Project"}, "values": {"mean_charges_e": {"Rb": 0.86, "Eu": 2.0, "Cl": -0.75}, "mean_basin_volumes_Å3": {"Rb": 26.2, "Eu": 17.2, "Cl": 32.0}}, "ground_state": {"method": "r²SCAN+rVV10", "program": "our DFT code", "energy_above_hull_meV_per_atom": 0, "magnetic_order": "ferromagnetic", "kind_of_order_is_decided_in_this_method": false}, "notes_on_the_results": {"notes": ["The remaining notes are on the crystal's structure and ground state.", "Its Eu has a moment of about 6 μB, which marks it as trivalent, or nearly so. The real trivalent ion has no moment in its ground state, since its orbital moment, which is left out here, cancels its spin. r²SCAN+rVV10 also puts its one empty majority-spin 4f level at or just above the Fermi level, which closes any real gap or makes it far too narrow.", "The magnetic order is undecided, since the lowest states are too close to rank with confidence."]}, "run_times": {"this_property": ["Our DFT code, r²SCAN+rVV10 single point with Bader charges (32 atoms, 64 k-points, spin-polarised): 4.2 min on 16 vCPUs (Intel Xeon)."]}}